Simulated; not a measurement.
{"formula": "BaNiUSe3", "space_group": "Cmcm", "property": "effective masses", "method": {"name": "r²SCAN+rVV10 without spin–orbit coupling or phonons, as the bare bands' conductivity masses, averaged over each edge's carriers at 300 K", "program": "The DFT code and BoltzTraP2 26.3.1"}, "notes": ["A carrier's mass is the harmonic mean over directions.", "The distance to the next band is the least at one k-point, among the states within 0.1 eV of the edge.", "A density-of-states mass is that of one band with both spins which would hold as many carriers.", "The moments are held in their order, which a real crystal may have lost at 300 K. Another order, even of nearly the same energy, can halve or double a heavy mass.", "In reality an actinide's 5f bands are much changed by spin–orbit coupling and by correlation, which are left out, so the figures for any edge that is made of them are only a rough guide.", "Coordinates of k are in the reciprocal axes of the conventional cell.", "The remaining notes are on the crystal's structure and ground state.", "A partly filled 5f shell has several states in r²SCAN, and a calculation can end in one that is up to 0.1 eV per atom above the lowest, with another gap and another ranking of the magnetic orders.", "The ground state's moments on uranium are the spins alone, without the orbital moments that spin–orbit coupling brings. The real moments on uranium, and their order, may be quite different, or they may vanish.", "r²SCAN puts the filled 5f levels of uranium too high and the empty ones too low, so the real gap may be much wider than r²SCAN's.", "r²SCAN+rVV10 can choose the wrong magnetic order, or give one to a crystal that really has none."], "caution": "Some of these results are doubtful; see the notes after them.", "structure": {"cell": {"a": 4.098, "b": 13.947, "c": 10.558}, "sites": [["Ba", "4c", 0, 0.2578, 0.25], ["Ni", "4c", 0, 0.5305, 0.25], ["U", "4a", 0, 0, 0], ["Se", "4c", 0, 0.9353, 0.25], ["Se", "8f", 0, 0.3642, 0.5684]], "relaxed_in": "r²SCAN+rVV10", "starting_structure": "a calculated one from the Alexandria database"}, "values": {"electron_mass_mₑ": 4.0, "electron_masses_by_direction_mₑ": {"along c": 2.3, "along a": 4.1, "along b": 11}, "electron_density_of_states_mass_mₑ": 3.9, "effective_density_of_conduction_states_at_300_K_per_cm3": 2e+20, "conduction_bottom_at": "near k = (0.26, 0, 0)", "distance_to_the_next_conduction_band_of_its_spin_eV": 0.0, "distance_to_the_conduction_bottom_of_the_other_spin_eV": 0.32, "hole_mass_mₑ": 1.8, "hole_masses_by_direction_mₑ": {"along a": 1.4, "along b": 1.9, "along c": 2.6}, "hole_density_of_states_mass_mₑ": 1.7, "effective_density_of_valence_states_at_300_K_per_cm3": 5.7e+19, "valence_top_at": "near k = (0, 1, 0.17)", "distance_to_the_next_valence_band_of_its_spin_eV": 0.05, "distance_to_the_valence_top_of_the_other_spin_eV": 0.33}, "ground_state": {"method": "r²SCAN+rVV10", "program": "dft", "energy_above_hull_meV_per_atom": 35, "magnetic_order": "ferrimagnetic", "kind_of_order_is_decided_in_this_method": false}, "notes_on_the_results": {"notes": ["HSE06 leaves no gap, so the real crystal may be a semimetal without these band edges.", "The remaining notes are on the crystal's structure and ground state.", "The magnetic order is undecided, since the lowest states are too close to rank with confidence.", "The gap depends on the order: in r²SCAN+rVV10 and on the same k-points, another state, with opposed spins and no net moment, has a gap that is 0.14 eV wider."], "on_the_method": {"known_error": "We have no test on magnets or on bands as narrow as its electrons', whose masses depend strongly on the functional, and whose real carriers often hop as small polarons."}}, "run_times": {"this_property": ["r²SCAN+rVV10 single point with band energies, 7 runs (12 atoms, 144 k-points, spin-polarised): from 17 s (bands at 42 k-points) to 2.0 min (bands at 320 k-points) on 16 vCPUs, summing to 6.3 min.", "BoltzTraP2, band interpolation and Boltzmann transport (12 atoms, 15 bands, 602 irreducible k-points): 20 s on 4 vCPUs (AMD EPYC).", "Together these used 1.7 vCPU-hours."]}}